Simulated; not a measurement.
{"formula": "BaZn3Sn4O12", "space_group": "Im-3", "property": "effective masses", "method": {"name": "r²SCAN without spin–orbit coupling or phonons, as the bare bands' conductivity masses, averaged over each edge's carriers at 300 K", "program": "The DFT code and BoltzTraP2 26.3.1", "known_error": "We have no test on bands as narrow as its holes', whose masses depend strongly on the functional, and whose real carriers often hop as small polarons, while in our tests the electrons' masses of 12 semiconductors were 8% off HSE06's."}, "notes": ["The distance to the next band is the least at one k-point, among the states within 0.1 eV of the edge.", "Coordinates of k are in the reciprocal axes of the conventional cell.", "The remaining notes are on the crystal's structure and ground state.", "The gap of an oxide of Zn, Cd, In or tetravalent Sn in r²SCAN is often half the real one."], "caution": "Some of these results are doubtful; see the notes after them.", "values": {"electron_mass_mₑ": 0.24, "electron_density_of_states_mass_mₑ": 0.24, "effective_density_of_conduction_states_at_300_K_per_cm3": 2.9e+18, "conduction_bottom_at": "Γ", "distance_to_the_next_conduction_band_eV": 4.84, "hole_mass_mₑ": 7.1, "hole_density_of_states_mass_mₑ": 27, "effective_density_of_valence_states_at_300_K_per_cm3": 3.6e+21, "valence_top_at": "near k = (0.26, 0, 0)", "distance_to_the_next_valence_band_eV": 0.0}, "structure": {"cell": {"a": 7.794}, "sites": [["Ba", "2a", 0, 0, 0], ["Zn", "6b", 0, 0.5, 0.5], ["Sn", "8c", 0.25, 0.25, 0.25], ["O", "24g", 0, 0.1814, 0.3104]], "relaxed_in": "r²SCAN", "starting_structure": "a calculated one from the Alexandria database"}, "ground_state": {"method": "r²SCAN", "program": "dft", "energy_above_hull_meV_per_atom": 79, "magnetic_order": "none"}, "notes_on_the_results": {"notes": ["The valence band comes within 0.02 eV of its top at Γ too.", "HSE06 puts the valence top near k = (0.5, 0, 0), so the holes' masses may differ from these."]}, "run_times": {"this_property": ["r²SCAN single point with band energies, 3 runs (20 atoms, 32 k-points): from 9 s (bands at 18 k-points) to 14 s (bands at 32 k-points) on 4 vCPUs (AMD EPYC), summing to 32 s.", "r²SCAN single point with band energies, 4 runs (20 atoms, 32 k-points): from 14 s (bands at 108 k-points) to 29 s (bands at 320 k-points) on 16 vCPUs (AMD EPYC), summing to 82 s.", "BoltzTraP2, band interpolation and Boltzmann transport (20 atoms, 4 bands, 358 irreducible k-points): 12 s on 4 vCPUs (AMD EPYC).", "Together these used 25 vCPU-minutes."]}}